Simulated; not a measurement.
{"formula": "K2IrBr4F2", "space_group": "C2/m", "property": "magnetic ground state among collinear orders", "method": {"name": "r²SCAN+rVV10", "program": "The DFT code, and the DFT code for spin–orbit coupling, in r²SCAN's locally collinear form", "known_error": "On insulators without a U in our tests, it told rightly whether a magnet has a net moment or is an antiferromagnet in 124 of 135, missed measured ordered moments by 0.4 μB on average, and gave an order to 9 of 22 that really have none. Its competing phases and elements may have used any of our builds. Put on one zero, their energies agreed within 0.13 meV per atom in nine of ten, but about one magnetic run in fifty ended in another state."}, "notes": ["The moments are spins alone, and a site's is that within a sphere whose radius is about 0.4 of its atom's shortest bond. That holds only a third to three quarters of a 4d or 5d ion's spin.", "A label such as Br2 counts that element's sites, in the structure's order.", "The values with spin–orbit coupling rest on a further run, with no atom moved and the spins started along c. All the others leave it out.", "Without a U, the gap in r²SCAN+rVV10 of a compound with moments on an open d shell can be several times too narrow.", "The magnetic orders were compared without spin–orbit coupling, which is strong on Ir, and can change which is lowest."], "caution": "Some of these results are doubtful; see the notes after them.", "values": {"magnetic_order": "antiferromagnetic", "kind_of_order_is_decided_in_this_method": false, "net_moment_μB_per_formula_unit": 0.0, "site_moments_μB": {"Ir": [0.45, -0.45], "Br2": [0.05, -0.05], "F": [0.05, -0.05]}, "with_spin_orbit": {"sizes_of_spin_moments_μB": {"Ir": 0.15}}, "without_it_on_the_same_k_points": {"sizes_of_spin_moments_μB": {"Ir": 0.45}}, "list_of_orders_from_another_structure_or_filling": [{"order": "spins opposed in half of the Ir–Ir pairs at 6.76 Å, all at 7.09 Å and all at 7.21 Å", "energy_meV_per_magnetic_atom": -0.2}, {"order": "parallel spins", "energy_meV_per_magnetic_atom": 0}, {"order": "spins opposed in half of the Ir–Ir pairs at 6.76 Å, all at 7.09 Å and none at 7.21 Å", "energy_meV_per_magnetic_atom": 0.7}, {"order": "the ground state's order (spins opposed in half of the Ir–Ir pairs at 6.76 Å, none at 7.09 Å and all at 7.21 Å)", "energy_meV_per_magnetic_atom": 1.6}, {"order": "spins opposed in all of the Ir–Ir pairs at 6.76 Å, none at 7.09 Å and none at 7.21 Å", "energy_meV_per_magnetic_atom": 2.2}]}, "structure": {"cell": {"a": 9.204, "b": 10.679, "c": 6.518, "beta": 134.24}, "sites": [["K", "4h", 0, 0.1919, 0.5], ["Ir", "2a", 0, 0, 0], ["Br", "4g", 0, 0.2335, 0], ["Br", "4i", 0.3165, 0, 0.507], ["F", "4i", 0.1461, 0, 0.8818]], "relaxed_in": "r²SCAN+rVV10", "starting_structure": "a calculated one from the Alexandria database"}, "ground_state": {"method": "r²SCAN+rVV10", "program": "The DFT code, and the DFT code for spin–orbit coupling, in r²SCAN's locally collinear form", "energy_above_hull_meV_per_atom": 26}, "notes_on_the_results": {"notes": ["By their coarse meshes of k-points, the list's energies can be several meV off.", "The runs in the list of orders had another structure, spin state or filling of the orbitals than the ground state, so their energies don't measure the coupling of its spins.", "The magnetic order is undecided, since the orders that were compared may have ended in different structures or states. The values are for the one that ends lowest. Spins are parallel out to 6.52 Å, and opposed in all of the Ir–Ir pairs at 6.59 Å and in half at 7.05 Å. The spins form alternating (1 −1 0) layers, 5.6 Å apart. With its spins parallel, the net moment is 1.00 μB per formula unit, which counts the spin outside the spheres too.", "This is the lowest state found from seven collinear starts. The list's distances and energies, per Ir, are from rougher runs with fewer k-points, on the structure to which parallel spins first relaxed. With the two compared states relaxed and with the full k-points, this state lies 13.8 meV per Ir below parallel spins. The order that is lowest in the list ends 102 meV per Ir above this one. It seems to lack the change of structure that this one has. So that difference may be no coupling of the spins, and the pattern of the opposed spins is in doubt. The list leaves out the state without moments, which lies at +177.", "This order ends lower than in the list, after a relaxation that strains the crystal by up to 8.0% and shifts atoms by up to 0.43 Å.", "Parallel spins gain 88 meV per Ir by a distortion that changes the crystal's symmetry, to which an opposed order led, and the comparison allows for that.", "The spins lie far apart for so large a coupling. So the final difference probably comes from a distortion or a state that only one of the orders reached.", "The two runs' gaps are 0.49 eV with the coupling and 0.39 eV without it, and the gap that is given adds that change to the ground state's own. With the coupling, single spins ended up to 89° from their starting order and axis, so its changes include that.", "With spin–orbit coupling, Ir's spin density can point many ways within each atom, and r²SCAN has no unique form for that. The run with it takes the locally collinear form, which follows the spin's direction at each point. The gap and Ir's spin can depend strongly on that choice, and on the code. The projected form, which is the DFT code's default and takes only the spin along one axis, tends to give narrower gaps, and the multicollinear form wider ones. None is known to be the most accurate.", "The integral of the spin density's size, whatever its direction, is 1.03 μB per formula unit with the coupling and 1.04 without it."]}}